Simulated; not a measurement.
{"series": "Scattering at the faces of Cu (fcc), with half of a further layer, on random sites", "what_changes": "the face", "about": "These values are gathered from the members' own records, and the series may have further members that aren't given here. A pair of members is compared in the methods that have both. The methods disagree on it if two put it in opposite orders, each by more than any stated margin, and it's otherwise too close to tell if one is within that margin. Signs are counted likewise. A percentage is null where the mean size is within the margin. Agreement between methods doesn't show that they're right.", "quantities": [{"quantity": "drift_lost", "methods_and_checks": ["Plane-wave PAW DFT in the DFT code gave the probabilities with which the face reflects each Bloch state at the Fermi level of a half-infinite crystal into each other one. Boltzmann's equation then gave what that costs a current along the face, with the crystal's own band velocities and one mean free path for all states. Nothing is fitted. Structures were relaxed in r²SCAN (with rVV10 under a sheet), in cells about 1 nm wide, but for steps and ordered layers. A learned potential first relaxed any defects and roughness, and annealed or melted any cover that was laid at random, which may have ordered. All methods share those structures. Faces and their endings were chosen by their geometry, and not by their energies. drift_lost is 0 for a face that keeps every electron's velocity along it, and 1 for a diffuse one, and it passes 1 where electrons are turned back. One minus it is the specularity that gives a thick film the same resistivity under Fuchs' boundary condition on this crystal's own Fermi surface. That isn't the one that the free-electron formula would fit, nor the share that keeps its wavevector. The added resistivity times the thickness is for one such face on a film that is much thicker than the mean free path, and doesn't depend on that path. Both are means over the current's directions in the face, unless one is named. A point defect's cross-section is the rise in drift_lost over the flat bare face's, times the area for each defect. The atoms are frozen. Left out are roughness on scales beyond the cell, any conduction by surface states or by a covering layer itself, collisions while an electron lingers at the face, and a thin film's own quantised bands. This method missed its lab check. The main method differed from 14 measured rises in resistivity of thin single-crystal films, of 6 elemental metals, by a factor of 1.8 on average (all too low), with a guessed roughness or cover and the other face diffuse. In the one magnet it was over fourfold too low. It differed from 12 measured effects of covering or roughening a face by a factor of 2.0 on average, and on differences between one metal's covers did hardly better than predicting none. Nearly all of those measurements are from one laboratory. No compound has a firm check. Earlier calculations of scattering at faces missed too. For adsorbates in eight small cells, a cutoff of 570 eV, a thicker slab and a denser self-consistent mesh each moved drift_lost by at most 1.5%, four times the summed k-points by at most 3% (but one bare face's by 7%), and a deeper and finer relaxation by at most 6%. Cells 1.5 times as wide moved it by at most 3% for four rough faces and by +13% for an oxidised one, and raised four lone adsorbates' cross-sections by 0 to 23%. A smearing of 0.2 eV can itself change a face's reflections. Quantum wave packets, in tight-binding models fitted to DFT, were run on wide unrelaxed films 4 to 10 nm thick, with a lifetime of 15 fs. Their rise over the bulk's resistivity was the following multiple of this model's for the same finite film: 1.07 to 1.4 for rough Cu(111) and Cu(100), 1.4 to 1.6 for rough Rh(111), 1.6 to 2.4 for rough Mo(100), 0.8 to 0.9 for flat Cu(111), 1.2 to 1.3 for flat Rh(111), and 1.6 to 1.9 for flat Mo(100). On flat Cu(100) they gave a rise of 2 to 4%, where this model gives under 0.5%."], "members": [{"member": "Cu(111)", "note": "A whole layer of the conductor is 2.06 Å thick.", "r²SCAN": 0.564, "PBEsol": 0.563, "LAK": 0.568}, {"member": "Cu(100)", "note": "A whole layer of the conductor is 1.79 Å thick.", "r²SCAN": 0.51, "PBEsol": 0.503, "LAK": 0.514}, {"member": "Cu(110)", "note": "A whole layer of the conductor is 1.26 Å thick.", "r²SCAN": 0.329, "PBEsol": 0.324, "LAK": 0.334}], "agreement": {"margin": 0.02, "all methods": {"on_each_member's_sign": {"agree": 3, "disagree": 0}, "on_each_pair's_order": {"agree": 3, "disagree": 0}}, "PBEsol against r²SCAN": {"on_each_member's_sign": {"agree": 3, "disagree": 0}, "on_each_pair's_order": {"agree": 3, "disagree": 0}, "mean_difference": -0.00433, "mean_absolute_difference_as_percent_of_the_mean_size": 0.9, "mean_absolute_difference_in_changes_between_members_as_percent_of_their_mean_size": 2.6}, "LAK against r²SCAN": {"on_each_member's_sign": {"agree": 3, "disagree": 0}, "on_each_pair's_order": {"agree": 3, "disagree": 0}, "mean_difference": 0.00433, "mean_absolute_difference_as_percent_of_the_mean_size": 0.9, "mean_absolute_difference_in_changes_between_members_as_percent_of_their_mean_size": 0.4}}}, {"quantity": "one face's added resistivity times the film's thickness, in µΩ cm nm", "methods_and_checks": ["Plane-wave PAW DFT in the DFT code gave the probabilities with which the face reflects each Bloch state at the Fermi level of a half-infinite crystal into each other one. Boltzmann's equation then gave what that costs a current along the face, with the crystal's own band velocities and one mean free path for all states. Nothing is fitted. Structures were relaxed in r²SCAN (with rVV10 under a sheet), in cells about 1 nm wide, but for steps and ordered layers. A learned potential first relaxed any defects and roughness, and annealed or melted any cover that was laid at random, which may have ordered. All methods share those structures. Faces and their endings were chosen by their geometry, and not by their energies. drift_lost is 0 for a face that keeps every electron's velocity along it, and 1 for a diffuse one, and it passes 1 where electrons are turned back. One minus it is the specularity that gives a thick film the same resistivity under Fuchs' boundary condition on this crystal's own Fermi surface. That isn't the one that the free-electron formula would fit, nor the share that keeps its wavevector. The added resistivity times the thickness is for one such face on a film that is much thicker than the mean free path, and doesn't depend on that path. Both are means over the current's directions in the face, unless one is named. A point defect's cross-section is the rise in drift_lost over the flat bare face's, times the area for each defect. The atoms are frozen. Left out are roughness on scales beyond the cell, any conduction by surface states or by a covering layer itself, collisions while an electron lingers at the face, and a thin film's own quantised bands. This method missed its lab check. The main method differed from 14 measured rises in resistivity of thin single-crystal films, of 6 elemental metals, by a factor of 1.8 on average (all too low), with a guessed roughness or cover and the other face diffuse. In the one magnet it was over fourfold too low. It differed from 12 measured effects of covering or roughening a face by a factor of 2.0 on average, and on differences between one metal's covers did hardly better than predicting none. Nearly all of those measurements are from one laboratory. No compound has a firm check. Earlier calculations of scattering at faces missed too. For adsorbates in eight small cells, a cutoff of 570 eV, a thicker slab and a denser self-consistent mesh each moved drift_lost by at most 1.5%, four times the summed k-points by at most 3% (but one bare face's by 7%), and a deeper and finer relaxation by at most 6%. Cells 1.5 times as wide moved it by at most 3% for four rough faces and by +13% for an oxidised one, and raised four lone adsorbates' cross-sections by 0 to 23%. A smearing of 0.2 eV can itself change a face's reflections. Quantum wave packets, in tight-binding models fitted to DFT, were run on wide unrelaxed films 4 to 10 nm thick, with a lifetime of 15 fs. Their rise over the bulk's resistivity was the following multiple of this model's for the same finite film: 1.07 to 1.4 for rough Cu(111) and Cu(100), 1.4 to 1.6 for rough Rh(111), 1.6 to 2.4 for rough Mo(100), 0.8 to 0.9 for flat Cu(111), 1.2 to 1.3 for flat Rh(111), and 1.6 to 1.9 for flat Mo(100). On flat Cu(100) they gave a rise of 2 to 4%, where this model gives under 0.5%."], "members": [{"member": "Cu(111)", "note": "A whole layer of the conductor is 2.06 Å thick.", "r²SCAN": 6.57, "PBEsol": 6.51, "LAK": 6.67}, {"member": "Cu(100)", "note": "A whole layer of the conductor is 1.79 Å thick.", "r²SCAN": 5.82, "PBEsol": 5.77, "LAK": 5.86}, {"member": "Cu(110)", "note": "A whole layer of the conductor is 1.26 Å thick.", "r²SCAN": 4.33, "PBEsol": 4.25, "LAK": 4.41}], "agreement": {"margin": 0.3, "all methods": {"on_each_member's_sign": {"agree": 3, "disagree": 0}, "on_each_pair's_order": {"agree": 3, "disagree": 0}}, "PBEsol against r²SCAN": {"on_each_member's_sign": {"agree": 3, "disagree": 0}, "on_each_pair's_order": {"agree": 3, "disagree": 0}, "mean_difference": -0.0633, "mean_absolute_difference_as_percent_of_the_mean_size": 1.1, "mean_absolute_difference_in_changes_between_members_as_percent_of_their_mean_size": 1.3}, "LAK against r²SCAN": {"on_each_member's_sign": {"agree": 3, "disagree": 0}, "on_each_pair's_order": {"agree": 3, "disagree": 0}, "mean_difference": 0.0733, "mean_absolute_difference_as_percent_of_the_mean_size": 1.3, "mean_absolute_difference_in_changes_between_members_as_percent_of_their_mean_size": 2.7}}}]}